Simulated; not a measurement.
{"formula": "Re4Si7", "space_group": "Cm", "property": "relaxed structure and ground state", "method": {"name": "PBE", "program": "VASP 6.6.1", "in_general": "The crystal is relaxed with density functional theory in VASP, a plane-wave PAW code, using PBE, a GGA functional, with spin. DFT starts from a learned potential's guess (PET-MAD or PET-OMat) where that lies near the starting structure, and from the starting structure too where the guess goes far. A few collinear magnetic orders are tried wherever a moment survives, and the relaxation keeps the starting symmetry unless such an order lowers it. All this is at 0 K, for perfectly ordered crystals, without zero-point energy, spin–orbit coupling, a Hubbard U or long-range dispersion forces. VASP gives the energies, forces and stresses, and our own optimiser moves the atoms and the cell, with the stress corrected for the finite cutoff.", "caveats": ["The semiconductor called ReSi₂ lacks an eighth of that Si. This is Re₄Si₇, with those vacancies ordered."]}, "values": {"volume_Å3_per_atom": 13.91, "density_g_per_cm3": 10.22, "formation_energy_eV_per_atom": -0.408, "band_gap_eV": 0.0, "magnetic_order": "none"}, "structure": {"cell": {"a": 23.268, "b": 3.158, "c": 8.339, "beta": 92.8}, "sites": [["Re", "2a", 0, 0, 0], ["Re", "2a", 0.1161, 0, 0.8597], ["Re", "2a", 0.2455, 0, 0.7407], ["Re", "2a", 0.3711, 0, 0.6075], ["Re", "2a", 0.4968, 0, 0.4786], ["Re", "2a", 0.622, 0, 0.3696], ["Re", "2a", 0.7459, 0, 0.2572], ["Re", "2a", 0.8704, 0, 0.1145], ["Si", "2a", 0.038, 0, 0.2842], ["Si", "2a", 0.0776, 0, 0.5748], ["Si", "2a", 0.1741, 0, 0.1249], ["Si", "2a", 0.2031, 0, 0.4506], ["Si", "2a", 0.3284, 0, 0.3129], ["Si", "2a", 0.3423, 0, 0.8922], ["Si", "2a", 0.4525, 0, 0.1849], ["Si", "2a", 0.5299, 0, 0.7791], ["Si", "2a", 0.5825, 0, 0.0739], ["Si", "2a", 0.6634, 0, 0.6771], ["Si", "2a", 0.7605, 0, 0.9711], ["Si", "2a", 0.7894, 0, 0.5464], ["Si", "2a", 0.9154, 0, 0.4153], ["Si", "2a", 0.9244, 0, 0.7921]], "relaxed_in": "PBE", "starting_structure": "a calculated one from the Materials Project", "before_relaxation": {"space_group": "Cm", "cell": {"a": 23.299, "b": 3.159, "c": 8.344, "beta": 92.85}, "sites": [["Re", "2a", 0, 0, 0], ["Re", "2a", 0.1162, 0, 0.8603], ["Re", "2a", 0.2461, 0, 0.7404], ["Re", "2a", 0.3714, 0, 0.6063], ["Re", "2a", 0.4967, 0, 0.479], ["Re", "2a", 0.6219, 0, 0.3702], ["Re", "2a", 0.746, 0, 0.2569], ["Re", "2a", 0.8705, 0, 0.114], ["Si", "2a", 0.0378, 0, 0.2848], ["Si", "2a", 0.0777, 0, 0.5751], ["Si", "2a", 0.1742, 0, 0.1253], ["Si", "2a", 0.2032, 0, 0.4507], ["Si", "2a", 0.3285, 0, 0.3119], ["Si", "2a", 0.3433, 0, 0.8905], ["Si", "2a", 0.4525, 0, 0.1844], ["Si", "2a", 0.5306, 0, 0.7798], ["Si", "2a", 0.5824, 0, 0.0745], ["Si", "2a", 0.6639, 0, 0.6784], ["Si", "2a", 0.7619, 0, 0.9712], ["Si", "2a", 0.7896, 0, 0.5455], ["Si", "2a", 0.9153, 0, 0.4139], ["Si", "2a", 0.9261, 0, 0.7871]]}}, "notes_on_the_results": {"notes": ["Relaxed Re₄Si₇: space group Cm, 22 atoms in the primitive cell, 13.91 Å³ per atom, 10.22 g/cm³", "Neighbours: Re1, Re3, Re4 and Re7 have 8 Si at 2.41 to 2.60 Å and 4 Re at 3.00 to 3.22 Å. Re2 and Re5 have 8 Si at 2.49 to 2.61 Å and 4 Re at 3.00 to 3.22 Å. Re6 has 10 Si at 2.53 to 2.89 Å and 4 Re (1 at 3.07, 1 at 3.09 and 2 at 3.16 Å). Re8 has 9 Si at 2.50 to 3.02 Å and 4 Re (2 at 3.16, 1 at 3.18 and 1 at 3.21 Å). Si1, Si4 and Si9 have 5 Re at 2.49 to 2.59 Å and 5 Si at 2.55 to 2.77 Å. Si2 has 5 Re (1 at 2.50, 2 at 2.55 and 2 at 2.58 Å) and 5 Si (1 at 2.55, 2 at 2.61 and 2 at 2.65 Å). Si3 has 5 Re (2 at 2.51, 1 at 2.53 and 2 at 2.89 Å) and 5 Si (2 at 2.67, 1 at 2.77 and 2 at 2.90 Å). Si5, Si7, Si10, Si12 and Si13 have 5 Re at 2.49 to 2.70 Å and 4 Si at 2.64 to 2.70 Å. Si6 has 4 Re (3 at 2.50 and 1 at 2.53 Å) and 4 Si (2 at 2.58 and 2 at 2.64 Å). Si8 has 5 Re (2 at 2.55, 1 at 2.59 and 2 at 2.61 Å) and 5 Si (2 at 2.61, 1 at 2.69 and 2 at 2.93 Å). Si11 has 4 Re (1 at 2.43, 2 at 2.50 and 1 at 2.77 Å) and 4 Si (2 at 2.58 and 2 at 2.90 Å). Si14 has 4 Re (1 at 2.41, 2 at 2.49 and 1 at 3.02 Å) and 4 Si (2 at 2.64 and 2 at 2.93 Å).", "Formation energy: −0.408 eV per atom, from hcp Re (space group P6_3/mmc) and Si (space group Fd-3m).", "Magnetism: no moments. No lower state came from starting with parallel spins.", "Band gap (PBE): none, as the valence and conduction bands overlap, by at least 0.17 eV. The density of states at the Fermi level, averaged over about 0.1 eV, is 0.05 per eV per atom."]}, "run_times": {"this_calculation": ["The learned potential PET-MAD, first guess at the structure, which DFT may not use (22 atoms): 14 s on 4 vCPUs (AMD EPYC).", "VASP, PBE single point, 4 runs (22 atoms): from 43 s (80 k-points, light settings) to 1.7 min (225 k-points) on 32 vCPUs, summing to 5.0 min.", "The learned potential PET-OMat, finite-difference Hessian to precondition DFT's relaxation (22 atoms): 13 s on 4 vCPUs (AMD EPYC).", "VASP, PBE relaxation (22 atoms, 60 k-points, 3 steps): 2.4 min on 32 vCPUs (Intel Xeon).", "VASP, PBE single point with band energies (22 atoms, 225 k-points, bands at 597 k-points): 13 min on 32 vCPUs (AMD EPYC).", "Together these used 11 vCPU-hours."]}}